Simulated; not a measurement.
{"reaction": "[TaO(OH)₃(H₂O)₂] + C₆H₆O₂ ⇌ [Ta(C₆H₄O₂)(OH)₃(H₂O)] + 2 H₂O", "what": "Exchange of hydroxide, oxide or water for C₆H₆O₂, to give Ta(V) with 1 × catecholate, at a net charge of 0", "ligand": {"name": "catecholate", "as_a_neutral_molecule": "C₆H₆O₂", "SMILES_without_its_movable_protons,_and_with_its_donors_numbered": "[O-:1]c1ccccc1[O-:2]"}, "about": "An equilibrium in water at 25 °C and infinite dilution, of the sort that decides what wet etches, cleans and polishes dissolve and keep in solution. A complex here has one central atom, and is given in its lowest form found, with whatever number of bound waters that has. Ions and ligands are crossed to fill series, so many of these species would really precipitate, polymerise or react further, or form too slowly to be seen, and none of that is considered.", "series": ["Exchange of hydroxide, oxide or water for C₆H₆O₂, to give M(V) with 1 × catecholate, at a net charge of 0", "Exchange of hydroxide, oxide or water for L, with a charge of 0, to give Ta(V) with 1 × L, at a net charge of 0", "Exchange of hydroxide, oxide or water for C₆H₆O₂, to give Ta(V) with n × catecholate, at a net charge of 0", "Exchange of hydroxide, oxide or water for C₆H₆O₂, to give Ta(V) with 1 × catecholate, at a net charge of q"], "method": {"solvent": "There are two models of the water, both inside a continuum. The fuller one gives each solute 12 explicit outer waters, beyond any that are bound to its centre. The other has no outer waters. The continuum has no hydrogen bonds, and hydrates small or highly charged ions too weakly, so without outer waters a reaction that neutralises charge is often too favourable by many powers of ten.", "structures": "The learned potential OrbMol-v2, with a cheap continuum and corrections from DFT, searched the number of bound waters, the donors, the protons' places, the shape and the conformation. The lowest forms were then relaxed in B3LYP-D4 by PySCF, in C-PCM water with SMD's radii, with def2-SVP on H to F, def2-TZVP on heavier atoms (less the main groups' f functions), and diffuse functions on N, chalcogens and halogens. They were ranked by their free energy in ωB97M-V, the main method, less 8 kJ/mol for each bound water, which is our estimate of its gain from outer waters. The lowest was given outer waters, as were any close second and any likely form with one or two more bound waters, which may last only among outer ones. The lowest of those was then taken, by that method and the potential's vibrations, or by DFT's own where those were in doubt. It's used in every method. The model with no outer waters uses the form from which that cluster was begun, which needn't be its own lowest. Except under its clusters, a species is described below as it is with no outer waters.", "outer_waters": "The learned potential searched about 250 arrangements of the outer waters on that form, and B3LYP-D4 relaxed the whole of the likeliest cluster in which the solute keeps its protons and ligands. Its vibrations are from one-sided differences of DFT's forces, less the potential's estimate of their anharmonic error. A solute X has the chemical potential of X(H₂O)₁₂, less that of (H₂O)₁₂ at a twelfth of the liquid's concentration. One minimum so stands for the liquid's many arrangements. Bound waters may come off as it relaxes, which leaves more than 12 outer ones, and those further ones are subtracted at water's own chemical potential. The solute's conformation isn't searched again among the waters, so it may keep an inner hydrogen bond that they would really open. A free ligand, or an ion with only water's ligands, usually has the mean of two or three independent searches. Any CCSD(T) value with outer waters is ωB97M-V's, plus what CCSD(T) changes in the reaction without them, in which each proton is for this counted as H₃O⁺ less H₂O. There is none if a species has another form among the waters.", "free_energies": "All methods share the terms for nuclear motion: a rigid rotor with B3LYP-D4's unscaled harmonic vibrations, from differences of its forces, with Grimme's free-rotor entropy for modes under about 100 cm⁻¹. Small imaginary wavenumbers, which waters' nearly free turns often give, count as real. The terms include the spin's multiplicity and the symmetry number, which for a complex and its clusters is that of its donors on the nearest ideal polyhedron, halved if it's chiral and its ligand isn't. A linear complex has the whole molecule's, if that is larger. Other forms, conformers and orbital degeneracy aren't counted. Solutes are at 1 mol/L, and water is the pure liquid.", "stand_ins": "So it searched again, with a closed-shell element standing in for the centre, for the outer waters of [TaO(OH)₃(H₂O)₂], and for the outer waters of [Ta(C₆H₄O₂)(OH)₃(H₂O)]. DFT relaxed both results with the real element, and the second was taken if it was clearly lower or a new form.", "energies": "Final energies are single points by PySCF, in the def2-TZVPD basis with density fitting, in SMD's continuum of water at 25 °C, with SMD18's radii for Br and I and at least 2 Å for each metal. Elements past Kr have def2's scalar-relativistic core potentials, and there is no other relativity, no spin–orbit coupling and no counterpoise correction. The second continuum is C-PCM, with 1.2 times the van der Waals radii (1.32 Å for H, and at least 2.4 Å for metals) and no surface tensions. The values in a vacuum are on the same structures. There most ions with two or more negative charges don't bind their last electrons, which only the basis holds in. CCSD(T) is a composite estimate of its basis limit in a vacuum, with ωB97M-V's solvation energy added: Hartree–Fock in quadruple zeta, MP2's correlation extrapolated from triple and quadruple zeta (both by PySCF), and Psi4's DLPNO-CCSD(T) less its local MP2 in triple zeta, with its normal cut-offs, but for a tight one on pairs and looser ones on triples. The bases are jun-cc-pV(n+d)Z for H, B to F and Al to Cl, cc-pwCVnZ for the d block, and aug-cc-pwCVnZ less its highest diffuse shell for the heavier p block, with core potentials from Cu on. The d block's outer cores and the heavier p block's d shells are correlated, and other cores are frozen. On 14 small reactions of ours, the local approximation was 0.014 eV (0.6% of their mean size) from canonical CCSD(T) on average, and at most 0.04 eV (3%), and bound every complex a little too weakly. The local approximation can err more for a metal's oxo ions than for other species. On seven such reactions it was within 0.04 eV of canonical CCSD(T) for four, and off by 1.0, 2.2 and 2.3 powers of ten for the rest, the last being for HMnO₄'s pKa with no outer waters, which it puts at −2.0 against the canonical −4.3 (about 50% off).", "water": "With outer waters, a water molecule's chemical potential is the step from (H₂O)₁₂ to (H₂O)₁₃, by the means of about 16 searches of each. Without them, it's that of one molecule in the continuum, at 55.34 mol/L.", "properties": "Charges, spins and Wiberg's bond orders are of ωB97M-V's orbitals in SMD, in intrinsic atomic orbitals that are built on the free atoms' Hartree–Fock orbitals. The frontier levels are that calculation's too, where the lowest empty one is often a diffuse state, and the dipole is about the centre of mass.", "tests": "Of 464 species that were searched again with twice the starts, 13 came out over 14 kJ/mol lower with outer waters, which is 2.5 powers of ten in a constant, and 13 as much higher. The largest fall was 25 kJ/mol. Of 925 searches of outer waters on ions that had several, 1 ended over 25 kJ/mol above their middle one, or the lower of two. Such a stray is left out, but wouldn't be noticed in a complex with a ligand, which nearly always has only one. In 189 reactions with no outer waters, ωB97M-V/def2-QZVPPD was 2.9 kJ/mol from the main method on average (4.2% of their free energies' mean size). In 189 reactions with no outer waters, ωB97M-V by Psi4 was 0.9 kJ/mol from the main method on average (1.3% of their free energies' mean size).", "runs": "The runs below include those on rival forms, whose warnings needn't apply to the forms that are used."}, "results": [{"model": "with 12 outer waters", "equation": "[TaO(OH)₃(H₂O)₂] + C₆H₆O₂ ⇌ [Ta(C₆H₄O₂)(OH)₃(H₂O)] + 2 H₂O", "known_error": "We found too few measured constants of this sort to check it. As a rough guide, this is the check of our binding constants. Against 553 binding constants that were measured, or follow from measured constants, ωB97M-V's values with 12 outer waters were 2.5 powers of ten off on average (50% of their mean size), with a mean error of +1.8.", "scatter": "Independent searches of one solute's outer waters scatter by about 6 kJ/mol, which here is a standard deviation of about 1.4 in the value.", "log₁₀ K of exchange": {"ωB97M-V": 5.1, "PBE0-D3(BJ)": 7.6, "r²SCAN-D4": 6.7}}, {"model": "with no outer waters", "equation": "[TaO(OH)₃(H₂O)₂] + C₆H₆O₂ ⇌ [Ta(C₆H₄O₂)(OH)₃(H₂O)] + 2 H₂O", "known_error": "We found too few measured constants of this sort to check it. As a rough guide, this is the check of our binding constants. Against 553 binding constants that were measured, or follow from measured constants, ωB97M-V's values with no outer waters were 9.3 powers of ten off on average (185% of their mean size), with a mean error of +9.3.", "log₁₀ K of exchange": {"ωB97M-V": 8.5, "PBE0-D3(BJ)": 9.0, "r²SCAN-D4": 9.0, "LC-ωPBE-D3(BJ)": 9.3}, "in_another_continuum": {"ωB97M-V in C-PCM": 10.3}}], "free_energy's_parts_kJ_per_mol": {"ωB97M-V energy in a vacuum": -134.9, "ωB97M-V SMD solvation": 99.2, "B3LYP-D4 nuclear motion, with spin and symmetry": -12.9, "total with no outer waters": -48.6, "ωB97M-V change to the model with outer waters": 19.5, "total with 12 outer waters": -29.1}, "species": [{"species": "[TaO(OH)₃(H₂O)₂]", "spin": "singlet", "coordination_number": 6, "shape": "distorted octahedral", "opposite_each_other": ["H₂O and O", "H₂O and OH", "OH and OH"], "bonds_to_the_centre": [{"donor": "O", "B3LYP-D4_lengths_Å": [1.771], "ωB97M-V_bond_orders": [1.7]}, {"donor": "OH", "B3LYP-D4_lengths_Å": [1.96, 1.98, 1.981], "ωB97M-V_bond_orders": [0.83, 0.78, 0.77]}, {"donor": "H₂O", "B3LYP-D4_lengths_Å": [2.268, 2.445], "ωB97M-V_bond_orders": [0.3, 0.19]}], "ωB97M-V_charges_e": {"Ta": 1.89, "OH, on average": -0.46, "H₂O, on average": 0.16, "O": -0.81}, "most_positive_proton": {"on": "O", "ωB97M-V_charge_e": 0.441, "B3LYP-D4_bond_length_Å": 0.971}, "ωB97M-V_levels_eV": {"highest filled": -10.552, "lowest empty": 0.612}, "ωB97M-V_dipole_D": 18.75, "ωB97M-V_SMD_solvation_energy_kJ_per_mol": -246.6, "CCSD_T1_diagnostic": 0.0189, "B3LYP-D4_zero_point_energy_kJ_per_mol": 237.2, "symmetry_number": 1, "searched": {"relaxations by the learned potential": 264, "constitutions ranked by DFT": 14, "forms that DFT began to relax": 7}, "other_forms": [{"form": "[Ta(OH)₅(H₂O)]", "spin": "singlet", "shape": "octahedral", "donors": {"OH": 5, "H₂O": 1}, "free_energy_above_it_with_no_outer_waters_kJ_per_mol": {"ωB97M-V": -6.3, "PBE0-D3(BJ)": -4.6, "r²SCAN-D4": -7.1, "LC-ωPBE-D3(BJ)": -8.1}}, {"form": "[Ta(OH)₅]", "spin": "singlet", "shape": "trigonal bipyramidal", "donors": {"OH": 5}, "free_energy_above_it_with_no_outer_waters_kJ_per_mol": {"ωB97M-V": 4.1, "PBE0-D3(BJ)": -0.4, "r²SCAN-D4": 3.8, "LC-ωPBE-D3(BJ)": -0.5}}], "forms_compared_with_outer_waters": {"about": "Each is from its own search, and as DFT left it. Their free energies are by ωB97M-V and the learned potential's vibrations, and are unsure by about 10 kJ/mol. ", "forms": [{"form": "[TaO(OH)₃(H₂O)₂]", "spin": "singlet", "shape": "octahedral", "donors": {"OH": 3, "H₂O": 2, "O": 1}, "free_energy_kJ_per_mol": 0}, {"form": "[Ta(OH)₅(H₂O)]", "spin": "singlet", "shape": "octahedral", "donors": {"OH": 5, "H₂O": 1}, "free_energy_kJ_per_mol": 1}]}, "its_clusters_with_outer_waters": [{"hydrogen_bonds_given_to_the_outer_waters": 6, "hydrogen_bonds_taken_from_them": 4, "ωB97M-V_charge_on_them_e": 0.1, "B3LYP-D4_bonds_to_the_centre_Å": {"O": [1.796], "OH": [1.96, 1.962, 2.007], "H₂O": [2.196, 2.381]}, "ωB97M-V_chemical_potential_less_that_with_no_outer_waters_kJ_per_mol": -24.8}, {"hydrogen_bonds_given_to_the_outer_waters": 7, "hydrogen_bonds_taken_from_them": 6, "ωB97M-V_charge_on_them_e": 0.1, "B3LYP-D4_bonds_to_the_centre_Å": {"O": [1.787], "OH": [1.928, 1.988, 2.009], "H₂O": [2.242, 2.423]}, "ωB97M-V_chemical_potential_less_that_with_no_outer_waters_kJ_per_mol": -14.5}]}, {"species": "C₆H₆O₂", "spin": "singlet", "the_ligands'_movable_protons_are_on": {"phenolic O": 2}, "most_positive_proton": {"on": "O", "ωB97M-V_charge_e": 0.426, "B3LYP-D4_bond_length_Å": 0.97}, "ωB97M-V_most_negative_donor's_charge_e": -0.57, "ωB97M-V_levels_eV": {"highest filled": -8.312, "lowest empty": 1.026}, "ωB97M-V_dipole_D": 3.54, "ωB97M-V_SMD_solvation_energy_kJ_per_mol": -33.1, "CCSD_T1_diagnostic": 0.0114, "B3LYP-D4_zero_point_energy_kJ_per_mol": 284.4, "symmetry_number": 1, "searched": {"relaxations by the learned potential": 132, "constitutions ranked by DFT": 1, "forms that DFT began to relax": 2}, "its_clusters_with_outer_waters": [{"hydrogen_bonds_given_to_the_outer_waters": 2, "hydrogen_bonds_taken_from_them": 3, "ωB97M-V_charge_on_them_e": 0.05, "ωB97M-V_chemical_potential_less_that_with_no_outer_waters_kJ_per_mol": 5.6}, {"hydrogen_bonds_given_to_the_outer_waters": 2, "hydrogen_bonds_taken_from_them": 3, "ωB97M-V_charge_on_them_e": 0.03, "ωB97M-V_chemical_potential_less_that_with_no_outer_waters_kJ_per_mol": 10.7}, {"hydrogen_bonds_given_to_the_outer_waters": 2, "hydrogen_bonds_taken_from_them": 3, "ωB97M-V_charge_on_them_e": 0.04, "ωB97M-V_chemical_potential_less_that_with_no_outer_waters_kJ_per_mol": 4.7}]}, {"species": "[Ta(C₆H₄O₂)(OH)₃(H₂O)]", "spin": "singlet", "coordination_number": 6, "shape": "distorted octahedral", "opposite_each_other": ["H₂O and OH", "OH and phenolic O of C₆H₄O₂", "OH and phenolic O of C₆H₄O₂"], "bonds_to_the_centre": [{"donor": "phenolic O of C₆H₄O₂", "B3LYP-D4_lengths_Å": [2.015, 2.041], "ωB97M-V_bond_orders": [0.7, 0.65]}, {"donor": "OH", "B3LYP-D4_lengths_Å": [1.927, 1.927, 1.933], "ωB97M-V_bond_orders": [0.93, 0.93, 0.91]}, {"donor": "H₂O", "B3LYP-D4_lengths_Å": [2.303], "ωB97M-V_bond_orders": [0.28]}], "ωB97M-V_charges_e": {"Ta": 1.99, "C₆H₄O₂": -1.04, "OH, on average": -0.37, "H₂O": 0.18}, "most_positive_proton": {"on": "O", "ωB97M-V_charge_e": 0.441, "B3LYP-D4_bond_length_Å": 0.972}, "ωB97M-V_levels_eV": {"highest filled": -8.034, "lowest empty": 0.696}, "ωB97M-V_dipole_D": 6.93, "ωB97M-V_SMD_solvation_energy_kJ_per_mol": -118.9, "CCSD_T1_diagnostic": 0.017, "B3LYP-D4_zero_point_energy_kJ_per_mol": 392.5, "symmetry_number": 1, "searched": {"relaxations by the learned potential": 528, "constitutions ranked by DFT": 69, "forms that DFT began to relax": 13}, "B3LYP-D4_harmonic_wavenumbers_cm⁻¹": "52 69 92 136 151 162 174 190 207 218 236 240 255 259 274 288 308 354 408 428 464 476 527 545 576 580 609 618 625 640 641 692 760 764 837 876 881 954 997 1032 1106 1146 1217 1283 1284 1380 1483 1507 1584 1635 1637 3177 3186 3194 3200 3739 3798 3815 3822 3829", "B3LYP-D4_atoms_Å": "Ta 0.000 0.000 0.000; O -0.118 -1.395 -1.449; C 1.019 -1.861 -2.013; C 1.099 -2.836 -3.004; C 2.368 -3.209 -3.477; C 3.525 -2.615 -2.961; C 3.444 -1.633 -1.960; C 2.186 -1.258 -1.492; O 1.940 -0.330 -0.542; H 0.188 -3.293 -3.397; H 2.448 -3.973 -4.255; H 4.506 -2.917 -3.338; H 4.342 -1.164 -1.550; O -0.502 1.477 -1.130; O -1.761 -0.442 0.662; O 0.712 1.108 1.406; O 0.515 -1.798 1.344; H 0.057 -1.854 2.200; H -2.113 -1.288 0.974; H 1.617 1.240 1.724; H 1.460 -1.924 1.533; H -0.764 1.360 -2.057", "its_clusters_with_outer_waters": [{"hydrogen_bonds_given_to_the_outer_waters": 4, "hydrogen_bonds_taken_from_them": 5, "ωB97M-V_charge_on_them_e": 0.11, "B3LYP-D4_bonds_to_the_centre_Å": {"phenolic O of C₆H₄O₂": [2.017, 2.067], "OH": [1.872, 1.932, 1.993], "H₂O": [2.241]}, "ωB97M-V_chemical_potential_less_that_with_no_outer_waters_kJ_per_mol": -11.3}], "the_first_cluster's_B3LYP-D4_atoms_Å": "Ta 0.000 0.000 0.000; O 0.179 -1.711 -1.053; C 1.407 -2.135 -1.426; C 1.687 -3.333 -2.078; C 3.023 -3.633 -2.392; C 4.051 -2.746 -2.055; C 3.770 -1.536 -1.397; C 2.444 -1.237 -1.088; O 2.010 -0.119 -0.464; H 0.875 -4.018 -2.334; H 3.258 -4.570 -2.903; H 5.087 -2.993 -2.303; H 4.565 -0.837 -1.130; O -0.609 1.129 -1.364; O -1.741 -0.539 0.642; O 0.519 1.527 1.172; O 0.702 -1.206 1.753; H 0.152 -1.201 2.586; H -1.981 -1.355 1.164; H 1.254 1.417 1.795; H 1.653 -1.080 2.052; H -0.811 2.101 -1.578; O -2.294 -2.706 2.136; H -1.895 -2.292 2.933; H -1.577 -3.298 1.814; O 0.691 4.195 0.287; H 0.681 3.259 0.589; H 0.013 4.631 0.848; O -1.486 1.048 5.003; H -1.562 1.619 4.195; H -2.372 1.041 5.394; O -1.061 3.635 -1.780; H -0.378 3.951 -1.138; H -1.914 3.784 -1.299; O -3.286 3.996 -0.202; H -3.421 3.102 0.183; H -2.802 4.487 0.497; O -1.587 2.502 2.708; H -0.823 2.155 2.189; H -2.372 2.170 2.211; O -0.753 -1.336 3.999; H -1.039 -0.471 4.404; H -0.296 -1.821 4.703; O 3.856 1.230 0.982; H 3.493 2.087 1.249; H 3.181 0.843 0.368; O -1.553 5.050 1.772; H -1.672 5.745 2.437; H -1.580 4.189 2.263; O 3.195 -0.879 2.591; H 3.517 -0.063 2.133; H 3.207 -0.666 3.537; O -3.532 1.480 1.027; H -4.378 1.130 1.343; H -2.966 0.693 0.826; O 0.066 -3.952 1.252; H 0.450 -3.055 1.350; H 0.493 -4.482 1.942"}], "run_times": ["a search by a learned potential (OrbMol-v2, with a cheap continuum), with single points by B3LYP-D4 in C-PCM water in PySCF, 4 runs (3 to 28 atoms): 18 to 821 s each on 8 vCPUs (AMD EPYC, Intel Xeon).", "relaxation of the likeliest forms by B3LYP-D4 in C-PCM water, in PySCF, 4 runs (14 to 25 atoms): 387 to 758 s each on 8 vCPUs (AMD EPYC, Intel Xeon).", "a search by a learned potential (OrbMol-v2, with a cheap continuum), with single points and forces by B3LYP-D4 in C-PCM water in PySCF, 3 runs (20 to 28 atoms): 181 to 1,211 s each on 8 vCPUs (AMD EPYC, Intel Xeon).", "relaxation of the likeliest forms by B3LYP-D4 in C-PCM water, in PySCF, 3 runs (3 to 14 atoms): 17 to 51 s each on 4 vCPUs (AMD EPYC, Intel Xeon).", "vibrations by B3LYP-D4 in C-PCM water, in PySCF, 3 runs (3 to 14 atoms): 5 to 352 s each on 4 vCPUs (AMD EPYC, Intel Xeon).", "def2-TZVPD single points in PySCF, in four functionals in SMD water, and in ωB97M-V also in C-PCM and a vacuum, 12 runs (3 to 22 atoms): 11 to 1,414 s each on 4 vCPUs (AMD EPYC).", "vibrations by B3LYP-D4 in C-PCM water, in PySCF, 3 runs (14 to 22 atoms): 143 to 599 s each on 16 vCPUs (AMD EPYC).", "a search for forms with more bound waters by a learned potential (OrbMol-v2, with a cheap continuum), with single points by B3LYP-D4 in C-PCM water in PySCF, 2 runs (17 to 25 atoms): 41 to 89 s each on 8 vCPUs (AMD EPYC).", "a search of outer waters by a learned potential (OrbMol-v2, with a cheap continuum), 8 runs (50 to 58 atoms): 566 to 1,308 s each on 32 vCPUs (AMD EPYC, Intel Xeon).", "relaxation with outer waters by B3LYP-D4 in C-PCM water, in PySCF, 13 runs (50 to 58 atoms): 409 to 1,232 s each on 16 vCPUs (AMD EPYC, Intel Xeon).", "a search of outer waters by a learned potential (OrbMol-v2, with a cheap continuum), with a closed-shell stand-in for the centre, 5 runs (50 to 58 atoms): 758 to 1,380 s each on 32 vCPUs (AMD EPYC, Intel Xeon).", "def2-TZVPD single points in PySCF, in three functionals in SMD water, 7 runs (50 atoms): 753 to 1,145 s each on 16 vCPUs (AMD EPYC, Intel Xeon).", "vibrations with outer waters by B3LYP-D4 in C-PCM water, in PySCF, 13 runs (50 to 58 atoms): 1,084 to 2,136 s each on 32 vCPUs (AMD EPYC, Intel Xeon).", "def2-TZVPD single points in PySCF, in four functionals in SMD water, and in ωB97M-V also in C-PCM and a vacuum, 2 runs (25 atoms): 888 to 952 s each on 8 vCPUs (AMD EPYC, Intel Xeon).", "def2-TZVPD single points in PySCF, in three functionals in SMD water (58 atoms): 1,320 s on 32 vCPUs (AMD EPYC)."]}